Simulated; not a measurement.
{"material": "Si₀.₇₈₁₂₅Ge₀.₁₈₇₅Sn₀.₀₃₁₂₅/Si on Si(001)", "family": "junctions of silicon, germanium and tin", "design": {"substrate": "Si", "face": "001", "first": "Si0.78125Ge0.1875Sn0.03125", "second": "Si"}, "junction": "Si₀.₇₈₁₂₅Ge₀.₁₈₇₅Sn₀.₀₃₁₂₅/Si on Si(001)", "substrate": "Si", "face": "001", "method": "VASP. Each layer is strained to the substrate's lattice and relaxed in r²SCAN+rVV10. Its band edges are HSE06's, plus the shift that spin–orbit coupling gives the valence edge in r²SCAN. A superlattice of the two, relaxed in r²SCAN, lines them up. An alloy's conduction edge is the centre of its lowest unfolded valley. Its valence edge comes from the centre of its cell's three top levels, split again by the standard three-band formula, with its parents' calculated splitting under this strain and the cell's own strength of spin–orbit coupling.", "check_against_measurements": {"summary": "Against 19 measured junctions on (001), the barrier for holes missed by 0.10 eV on average, which passed narrowly. Most were measured by only one laboratory each, 17 have pure silicon as one side, and only three differ in tin, by up to 10%. The four barriers for electrons all join silicon to alloys with at most 35% germanium, so those in germanium-rich or tin alloys are unchecked, as are junctions of germanium with its tin alloys, the (110) face and the gaps.", "properties": {"barrier for holes": {"bar": "met", "least_change_taken_as_resolved": "0.2 eV"}, "barrier for electrons": {"bar": "missed, with only four measured junctions against the six needed, though those were 0.05 eV off on average", "least_change_taken_as_resolved": "0.2 eV"}}}, "limits": "The atoms are at rest and the interfaces abrupt. Each layer is taken as coherent and uniform, whether or not it could be grown so. This method's gaps are mostly too small, by up to about 0.3 eV in cubic III–V compounds, 0.5 in cubic II–VI ones and 0.9 in ZnO, so it can close a narrow gap that is really open. Against the centre of the top levels in cells of 256 atoms, in r²SCAN without spin–orbit coupling, an alloy's valence edge was mostly within 0.04 eV, but up to 0.12 too low in alloys of very unlike anions, whose highest, partly localised level lay up to 0.18 above it. The small cell also mixes the valleys, so the conduction edge can lie 0.3 eV above the cell's lowest level, and is then uncertain by about 0.1.", "definition": "A barrier is the step in energy that a carrier meets in passing from the first layer into the second, as the mean of the superlattice's two interfaces. For electrons it is the second layer's conduction edge less the first's, and for holes the first layer's valence edge less the second's.", "barriers_eV": {"HSE06": {"electrons": -0.044, "holes": 0.291}, "HSE06 with spin–orbit coupling": {"electrons": -0.044, "holes": 0.324}}, "alignment_as_calculated": "of type II, with electrons in the second layer and holes in the first, whose edges lie 0.80 eV apart, though its smaller barrier is near enough to zero for the method's error to change the type", "first_layer": {"material": "Si0.78125Ge0.1875Sn0.03125", "cell": "one special quasirandom structure of 32 atoms", "unstrained_a_by_Vegards_law_A": 5.507, "mean_strain_in_plane_percent": -1.36, "strain_along_growth_axis_percent": 0.84, "mean_tensile_stress_in_plane_GPa": -2.3, "mean_bond_lengths_A": {"Ge–Ge": 2.429, "Ge–Sn": 2.548, "Si–Ge": 2.381, "Si–Si": 2.348, "Si–Sn": 2.508}, "band_gap_eV": {"HSE06": 0.891, "HSE06 with spin–orbit coupling": 0.843}, "HSE06_valleys_above_conduction_edge_eV": {"Δ": [0.0, 0.0, 0.17], "X": [0.14, 0.1, 0.25], "L": [0.88, 0.9, 0.88, 0.9], "Γ": [2.05]}, "splitting_of_top_two_valence_bands_from_its_parents_under_this_strain_eV": 0.07, "small_cells_own_highest_level_above_the_valence_edge_eV": 0.016, "structure_before_relaxing": {"cell_A": [[7.682, 0.0, 0.0], [0.0, 7.682, 0.0], [0.0, 0.0, 11.157]], "symbols": ["Si", "Si", "Si", "Ge", "Si", "Si", "Si", "Si", "Si", "Si", "Si", "Si", "Ge", "Si", "Si", "Si", "Si", "Si", "Si", "Ge", "Si", "Si", "Si", "Ge", "Si", "Sn", "Ge", "Si", "Si", "Ge", "Si", "Si"], "positions_A": [[0.0, 0.0, 0.697], [1.92, 0.0, 2.092], [1.92, 1.92, 3.487], [0.0, 1.92, 4.881], [0.0, 0.0, 6.276], [1.92, 0.0, 7.67], [1.92, 1.92, 9.065], [0.0, 1.92, 10.46], [0.0, 3.841, 0.697], [1.92, 3.841, 2.092], [1.92, 5.762, 3.487], [0.0, 5.762, 4.881], [0.0, 3.841, 6.276], [1.92, 3.841, 7.67], [1.92, 5.762, 9.065], [0.0, 5.762, 10.46], [3.841, 0.0, 0.697], [5.762, 0.0, 2.092], [5.762, 1.92, 3.487], [3.841, 1.92, 4.881], [3.841, 0.0, 6.276], [5.762, 0.0, 7.67], [5.762, 1.92, 9.065], [3.841, 1.92, 10.46], [3.841, 3.841, 0.697], [5.762, 3.841, 2.092], [5.762, 5.762, 3.487], [3.841, 5.762, 4.881], [3.841, 3.841, 6.276], [5.762, 3.841, 7.67], [5.762, 5.762, 9.065], [3.841, 5.762, 10.46]]}, "structure_after_relaxing": {"cell_A": [[7.682, 0.0, 0.0], [0.0, 7.682, 0.0], [0.0, 0.0, 11.107]], "symbols": ["Si", "Si", "Si", "Ge", "Si", "Si", "Si", "Si", "Si", "Si", "Si", "Si", "Ge", "Si", "Si", "Si", "Si", "Si", "Si", "Ge", "Si", "Si", "Si", "Ge", "Si", "Sn", "Ge", "Si", "Si", "Ge", "Si", "Si"], "positions_A": [[0.008, -0.0, 0.693], [1.92, -0.01, 2.073], [1.925, 1.913, 3.415], [0.026, 1.869, 4.858], [0.023, -0.027, 6.295], [1.919, -0.005, 7.645], [1.9, 1.898, 8.984], [0.025, 1.897, 10.384], [0.119, 3.844, 0.58], [1.916, 3.853, 2.068], [1.92, 5.771, 3.464], [0.048, 5.805, 4.882], [0.029, 3.863, 6.247], [1.941, 3.848, 7.666], [1.924, 5.788, 9.012], [0.023, 5.787, 10.389], [3.833, -0.024, 0.714], [5.761, 0.01, 2.063], [5.756, 1.806, 3.525], [3.814, 1.897, 4.881], [3.819, -0.023, 6.299], [5.765, -0.012, 7.643], [5.781, 1.892, 9.028], [3.817, 1.893, 10.392], [3.725, 3.869, 0.604], [5.768, 3.834, 2.057], [5.76, 5.878, 3.578], [3.792, 5.78, 4.904], [3.812, 3.859, 6.255], [5.739, 3.851, 7.663], [5.759, 5.789, 9.059], [3.818, 5.791, 10.395]]}}, "second_layer": {"material": "Si", "cell": "four atoms", "unstrained_a_by_Vegards_law_A": 5.432, "mean_strain_in_plane_percent": 0.0, "strain_along_growth_axis_percent": 0.0, "mean_tensile_stress_in_plane_GPa": 0.0, "mean_bond_lengths_A": {"Si–Si": 2.352}, "band_gap_eV": {"HSE06": 1.138, "HSE06 with spin–orbit coupling": 1.123}, "HSE06_valleys_above_conduction_edge_eV": {"Δ": [-0.0, -0.0, 0.0], "X": [0.15, 0.15, 0.15], "L": [1.1, 1.1, 1.1, 1.1], "Γ": [2.18]}, "r2SCAN_splitting_of_top_two_valence_bands_eV": 0.0, "structure_before_relaxing": {"cell_A": [[3.841, 0.0, 0.0], [0.0, 3.841, 0.0], [0.0, 0.0, 5.432]], "symbols": ["Si", "Si", "Si", "Si"], "positions_A": [[0.0, 0.0, 0.679], [1.92, 0.0, 2.037], [1.92, 1.92, 3.395], [0.0, 1.92, 4.753]]}, "structure_after_relaxing": {"cell_A": [[3.841, 0.0, 0.0], [0.0, 3.841, 0.0], [0.0, 0.0, 5.432]], "symbols": ["Si", "Si", "Si", "Si"], "positions_A": [[0.0, 0.0, 0.679], [1.92, 0.0, 2.037], [1.92, 1.92, 3.395], [0.0, 1.92, 4.753]]}}, "superlattice_before_relaxing": {"cell_A": [[7.682, 0.0, 0.0], [0.0, 7.682, 0.0], [0.0, 0.0, 32.956]], "symbols": ["Si", "Si", "Si", "Ge", "Si", "Si", "Si", "Si", "Si", "Si", "Si", "Si", "Ge", "Si", "Si", "Si", "Si", "Si", "Si", "Ge", "Si", "Si", "Si", "Ge", "Si", "Sn", "Ge", "Si", "Si", "Ge", "Si", "Si", "Si", "Si", "Si", "Ge", "Si", "Si", "Si", "Si", "Si", "Si", "Si", "Ge", "Si", "Sn", "Ge", "Si", "Si", "Si", "Si", "Si", "Si", "Si", "Si", "Si", "Si", "Si", "Si", "Si", "Si", "Si", "Si", "Si", "Si", "Si", "Si", "Si", "Si", "Si", "Si", "Si", "Si", "Si", "Si", "Si", "Si", "Si", "Si", "Si", "Si", "Si", "Si", "Si", "Si", "Si", "Si", "Si", "Si", "Si", "Si", "Si", "Si", "Si", "Si", "Si"], "positions_A": [[0.008, 7.682, 0.693], [1.92, 7.672, 2.073], [1.925, 1.913, 3.415], [0.026, 1.869, 4.858], [0.023, 7.655, 6.295], [1.919, 7.677, 7.645], [1.9, 1.898, 8.984], [0.025, 1.897, 10.384], [0.119, 3.844, 0.58], [1.916, 3.853, 2.068], [1.92, 5.771, 3.464], [0.048, 5.805, 4.882], [0.029, 3.863, 6.247], [1.941, 3.848, 7.666], [1.924, 5.788, 9.012], [0.023, 5.787, 10.389], [3.833, 7.658, 0.714], [5.761, 0.01, 2.063], [5.756, 1.806, 3.525], [3.814, 1.897, 4.881], [3.819, 7.659, 6.299], [5.765, 7.67, 7.643], [5.781, 1.892, 9.028], [3.817, 1.893, 10.392], [3.725, 3.869, 0.604], [5.768, 3.834, 2.057], [5.76, 5.878, 3.578], [3.792, 5.78, 4.904], [3.812, 3.859, 6.255], [5.739, 3.851, 7.663], [5.759, 5.789, 9.059], [3.818, 5.791, 10.395], [0.008, 7.682, 11.8], [1.92, 7.672, 13.179], [1.925, 1.913, 14.522], [0.026, 1.869, 15.965], [0.119, 3.844, 11.687], [1.916, 3.853, 13.175], [1.92, 5.771, 14.57], [0.048, 5.805, 15.989], [3.833, 7.658, 11.821], [5.761, 0.01, 13.17], [5.756, 1.806, 14.631], [3.814, 1.897, 15.988], [3.725, 3.869, 11.711], [5.768, 3.834, 13.164], [5.76, 5.878, 14.685], [3.792, 5.78, 16.011], [0.0, 0.0, 17.339], [1.92, 0.0, 18.697], [1.92, 1.92, 20.055], [0.0, 1.92, 21.413], [0.0, 0.0, 22.771], [1.92, 0.0, 24.129], [1.92, 1.92, 25.487], [0.0, 1.92, 26.845], [0.0, 0.0, 28.203], [1.92, 0.0, 29.561], [1.92, 1.92, 30.919], [0.0, 1.92, 32.277], [0.0, 3.841, 17.339], [1.92, 3.841, 18.697], [1.92, 5.762, 20.055], [0.0, 5.762, 21.413], [0.0, 3.841, 22.771], [1.92, 3.841, 24.129], [1.92, 5.762, 25.487], [0.0, 5.762, 26.845], [0.0, 3.841, 28.203], [1.92, 3.841, 29.561], [1.92, 5.762, 30.919], [0.0, 5.762, 32.277], [3.841, 0.0, 17.339], [5.762, 0.0, 18.697], [5.762, 1.92, 20.055], [3.841, 1.92, 21.413], [3.841, 0.0, 22.771], [5.762, 0.0, 24.129], [5.762, 1.92, 25.487], [3.841, 1.92, 26.845], [3.841, 0.0, 28.203], [5.762, 0.0, 29.561], [5.762, 1.92, 30.919], [3.841, 1.92, 32.277], [3.841, 3.841, 17.339], [5.762, 3.841, 18.697], [5.762, 5.762, 20.055], [3.841, 5.762, 21.413], [3.841, 3.841, 22.771], [5.762, 3.841, 24.129], [5.762, 5.762, 25.487], [3.841, 5.762, 26.845], [3.841, 3.841, 28.203], [5.762, 3.841, 29.561], [5.762, 5.762, 30.919], [3.841, 5.762, 32.277]]}, "superlattice_after_relaxing": {"cell_A": [[7.682, 0.0, 0.0], [0.0, 7.682, 0.0], [0.0, 0.0, 32.956]], "symbols": ["Si", "Si", "Si", "Ge", "Si", "Si", "Si", "Si", "Si", "Si", "Si", "Si", "Ge", "Si", "Si", "Si", "Si", "Si", "Si", "Ge", "Si", "Si", "Si", "Ge", "Si", "Sn", "Ge", "Si", "Si", "Ge", "Si", "Si", "Si", "Si", "Si", "Ge", "Si", "Si", "Si", "Si", "Si", "Si", "Si", "Ge", "Si", "Sn", "Ge", "Si", "Si", "Si", "Si", "Si", "Si", "Si", "Si", "Si", "Si", "Si", "Si", "Si", "Si", "Si", "Si", "Si", "Si", "Si", "Si", "Si", "Si", "Si", "Si", "Si", "Si", "Si", "Si", "Si", "Si", "Si", "Si", "Si", "Si", "Si", "Si", "Si", "Si", "Si", "Si", "Si", "Si", "Si", "Si", "Si", "Si", "Si", "Si", "Si"], "positions_A": [[0.005, 7.682, 0.715], [1.928, 7.675, 2.075], [1.926, 1.911, 3.423], [0.026, 1.867, 4.862], [0.023, 7.653, 6.295], [1.918, 7.675, 7.645], [1.9, 1.897, 8.982], [0.025, 1.895, 10.379], [0.126, 3.847, 0.603], [1.922, 3.851, 2.083], [1.928, 5.774, 3.467], [0.048, 5.807, 4.878], [0.03, 3.865, 6.247], [1.941, 3.848, 7.668], [1.924, 5.787, 9.011], [0.023, 5.786, 10.384], [3.835, 7.683, 0.7], [5.753, 0.015, 2.07], [5.754, 1.806, 3.532], [3.814, 1.896, 4.889], [3.819, 7.659, 6.304], [5.766, 7.669, 7.643], [5.782, 1.89, 9.027], [3.817, 1.889, 10.391], [3.717, 3.848, 0.601], [5.762, 3.831, 2.06], [5.754, 5.878, 3.579], [3.792, 5.781, 4.912], [3.812, 3.859, 6.26], [5.74, 3.851, 7.664], [5.758, 5.79, 9.059], [3.818, 5.793, 10.394], [0.01, 7.68, 11.792], [1.913, 7.67, 13.181], [1.919, 1.92, 14.51], [0.028, 1.895, 15.966], [0.118, 3.843, 11.677], [1.915, 3.852, 13.16], [1.913, 5.76, 14.563], [0.051, 5.779, 16.001], [3.832, 7.655, 11.826], [5.768, 0.008, 13.165], [5.762, 1.803, 14.623], [3.813, 1.896, 15.964], [3.725, 3.868, 11.704], [5.769, 3.833, 13.156], [5.768, 5.877, 14.681], [3.79, 5.779, 15.987], [0.038, -0.022, 17.384], [1.922, -0.002, 18.76], [1.922, 1.932, 20.078], [-0.007, 1.924, 21.416], [-0.002, 0.001, 22.773], [1.92, 0.002, 24.13], [1.92, 1.922, 25.489], [-0.005, 1.926, 26.841], [-0.014, 0.002, 28.186], [1.92, 0.002, 29.504], [1.919, 1.891, 30.88], [0.028, 1.898, 32.267], [0.006, 3.856, 17.338], [1.921, 3.841, 18.702], [1.921, 5.748, 20.082], [-0.005, 5.757, 21.424], [-0.004, 3.839, 22.779], [1.92, 3.84, 24.131], [1.92, 5.761, 25.488], [-0.005, 5.759, 26.841], [-0.002, 3.842, 28.205], [1.919, 3.844, 29.562], [1.919, 5.797, 30.88], [0.024, 5.79, 32.263], [3.804, -0.024, 17.378], [5.76, -0.01, 18.692], [5.76, 1.92, 20.043], [3.848, 1.925, 21.418], [3.843, 0.001, 22.773], [5.761, 0.001, 24.131], [5.761, 1.924, 25.484], [3.846, 1.926, 26.842], [3.855, 0.002, 28.186], [5.762, 0.004, 29.569], [5.762, 1.923, 30.937], [3.813, 1.902, 32.262], [3.834, 3.858, 17.334], [5.76, 3.847, 18.686], [5.761, 5.759, 20.059], [3.846, 5.756, 21.425], [3.845, 3.839, 22.779], [5.762, 3.841, 24.132], [5.761, 5.759, 25.483], [3.846, 5.758, 26.841], [3.843, 3.842, 28.207], [5.763, 3.842, 29.571], [5.763, 5.764, 30.93], [3.817, 5.788, 32.257]]}, "run_times": ["r²SCAN+rVV10 relaxation of a strained layer in VASP, 2 runs (4 to 32 atoms): 43 to 1,247 s each on 16 vCPUs (AMD EPYC).", "r²SCAN and HSE06 levels of a strained layer in VASP, 2 runs (4 to 32 atoms): 32 to 1,167 s each on 16 vCPUs (AMD EPYC, Intel Xeon).", "r²SCAN levels of a strained layer, without and with spin–orbit coupling, in VASP, 2 runs (4 to 32 atoms): 29 to 302 s each on 16 vCPUs (Intel Xeon).", "r²SCAN relaxation of the superlattice in VASP (96 atoms): 542 s on 60 vCPUs (AMD EPYC)."]}